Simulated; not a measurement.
{"formula": "Rb2BaSrBr6", "space_group": "P2_1/c", "property": "Bader charges", "method": {"name": "r²SCAN+rVV10, with Bader's analysis of the density", "program": "our DFT code", "known_error": "In our tests on over 100 crystals, our DFT code's and VASP's mean charges of an element differed by 0.01 e in the median, and by about 0.3 e at most, in perchlorates, where our DFT code's match a calculation with all the electrons."}, "notes": ["A Bader charge is not an oxidation state: in a salt it's usually smaller, and in an alloy it also counts how the atoms share the space.", "Our own script averages the atoms' charges, and gives any maximum of the density on a bond between two like atoms of a non-metal or metalloid to those atoms.", "The remaining notes are on the crystal's structure and ground state.", "The gap of a halide in r²SCAN+rVV10 is typically 25 to 35% too narrow, by our tests."], "values": {"mean_charges_e": {"Rb": 0.86, "Ba": 1.56, "Sr": 1.59, "Br": -0.81}, "mean_basin_volumes_Å3": {"Rb": 30.0, "Ba": 28.1, "Sr": 19.3, "Br": 46.9}}, "structure": {"cell": {"a": 7.895, "b": 8.618, "c": 13.97, "beta": 124.15}, "sites": [["Rb", "4e", 0.2848, 0.0871, 0.7509], ["Ba", "2a", 0, 0, 0], ["Sr", "2d", 0.5, 0, 0.5], ["Br", "4e", 0.1271, 0.0471, 0.2576], ["Br", "4e", 0.2517, 0.6851, 0.0635], ["Br", "4e", 0.3921, 0.1984, 0.0661]], "relaxed_in": "r²SCAN+rVV10", "starting_structure": "a calculated one from the Alexandria database"}, "ground_state": {"method": "r²SCAN+rVV10", "program": "our DFT code", "energy_above_hull_meV_per_atom": 50, "magnetic_order": "none"}, "run_times": {"this_property": ["Our DFT code, r²SCAN+rVV10 single point with Bader charges (20 atoms, 60 k-points): 27 s on 16 vCPUs (Intel Xeon)."]}}